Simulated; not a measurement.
{"fragment": "MoOCl", "formula": "MoOCl", "face": "tetragonal MoSi₂(112)", "about": "Part of a network of reactions for the thermal atomic layer deposition of MoSi2 on itself. The slab was cut from the crystal at rev-vdW-DF2's lattice (a = 3.215, c = 7.867 Å), and is 8.3 Å thick, with its lowest 57% of atoms held and Si outermost. In rev-vdW-DF2 it had the lowest surface energy of 19 endings of 9 low-index faces that aren't polar, each in its smallest cell, at chemical potentials midway between those of the film's equilibria with its two neighbouring solids. In rev-vdW-DF2's tests of this slab with Cl, CO and an adatom, a finer k-mesh than the energies' moved an energy of adsorption by up to 0.02 eV (1.8%), a wider cell (where the site was the same) by 0.03 eV (2.3%), and more held layers by 0.09 eV (7.4%), where the percentages are of those energies' mean size. Its outer atoms shift off their symmetric places, in patterns that lie within 0.02 eV a cell of one another. The film is taken to be this form of the crystal, though it may grow in another, or be amorphous.", "method": "Plane-wave PAW DFT. rev-vdW-DF2 made the structures and vibrations, from starts that learned potentials proposed, and r²SCAN+rVV10, optB88-vdW and RPBE are single points on those structures. optB88-vdW is close kin to rev-vdW-DF2, so their agreement shows little, and RPBE has no dispersion, so it binds large fragments too weakly. A star marks what is adsorbed. Each fragment is alone in its cell on a clean face, where a film that grows is crowded and rough. Energies are electronic, with no zero-point energy unless they say so. The slab is Mo24Si60, with its lowest 48 atoms held, in a cell of 1.24 nm² by 25 Å, with a dipole correction. Its k-mesh is 2×2 shifted for structures and 3×3 for energies, which are extrapolated from a Gaussian smearing of 0.2 eV. Each energy had a search for lower electronic states. rev-vdW-DF2's also tested for a magnet, and the other methods have spin only where it found one. Free molecules and solids were relaxed in rev-vdW-DF2 too, in cells and meshes of their own, and each method has one cutoff for them and the slab. Atoms count as bonded within 1.22 times the sum of their covalent radii plus 0.1 Å, and hollows of different stacking aren't told apart. Wavenumbers are with the slab held still, so by the reduced mass the stretch of a bond to one of its atoms is too low, by up to about half where that atom is much the lighter.", "search": "The learned potential PET-MAD relaxed 112 starts, which were made by docking it at random sites. It then tried 64 changes to the lowest. Another learned potential relaxed 144 more starts. DFT relaxed 5 of the proposed structures.", "known_errors": ["Against 9 binding energies of H, O and small molecules on Ru, Rh and Ir, derived from measurements, the mean absolute error was 0.33 eV (29% of the mean size) in rev-vdW-DF2, 0.49 (43%) in r²SCAN+rVV10, 0.33 (29%) in optB88-vdW and 0.29 (25%) in RPBE. In rev-vdW-DF2, all of them were too strong. RPBE's error is mostly that of NH₃ and two alkanes, which it binds too weakly or not at all. In rev-vdW-DF2, 7 differences between them of over 0.2 eV (0.61 on average) were 25% off, and 100% had the right sign. So rev-vdW-DF2 missed our pass mark (0.2 eV and 25%, with differences under 50% off and 85% right in sign). Trends between faces are barely tested. No measured case had a halogen, a precursor or a large ligand, or was on Mo or a compound.", "In all 26 whole reactions that were checked against tabulated enthalpies (of metal halides, carbonyls and RuO₄), all four methods put the way from the gaseous precursor to the film too far uphill, by a mean 1.6 to 1.9 eV a molecule (47% to 57% of the mean size). Their spread doesn't show this error, and how it's shared among the steps is unknown.", "A random 75 early fragments were searched again, about three times as hard and from another seed. In rev-vdW-DF2 that found a state over 0.1 eV lower (3% of a mean formation energy) in 6 of them, by at most 0.8 eV. The larger ones among them had had about 50 to 65 starts on PET-MAD, where later ones have 112."], "first_starts_that_became_something_else_on_PET-MAD": {"MoO* + Cl*": 15}, "adsorption_energy_eV": {"reaction": "MoOCl(g) → MoOCl*", "unpaired_electrons_in_the_gas": 3, "rev-vdW-DF2": -5.7, "r²SCAN+rVV10": -5.76, "optB88-vdW": -5.59, "RPBE": -4.57, "range": "1.19 eV, 22% of their mean size (0.17 eV without RPBE)", "signs": "agree"}, "formation_energy_eV": {"reaction": "Mo(solid) + HCl(g) + H2O(g) → MoOCl* + 1.5 H2(g)", "rev-vdW-DF2": -2.25, "r²SCAN+rVV10": -2.49, "optB88-vdW": -2.42, "RPBE": -1.82, "range": "0.67 eV, 30% of their mean size (0.24 eV without RPBE)", "signs": "agree"}, "desorption": {"about": "Whole, by detailed balance with an ideal gas, assuming that every collision sticks with no barrier, on 15 sites a nm². It may react sooner. The adsorbate's atoms vibrate harmonically on a rigid slab, with imaginary modes and those under 50 cm⁻¹ raised to that, which understates the entropy of what is loosely bound.", "°C": [200, 300, 400], "rev-vdW-DF2_zero_point_change_on_adsorbing_eV": 0.05, "free_energy_of_adsorption_at_10_Pa_eV": {"rev-vdW-DF2": [-4.22, -3.93, -3.64], "r²SCAN+rVV10": [-4.28, -3.98, -3.69], "optB88-vdW": [-4.11, -3.81, -3.52], "RPBE": [-3.09, -2.79, -2.5]}, "log10_rate_constant_per_s": {"rev-vdW-DF2": [-41.2, -30.8, -23.5], "r²SCAN+rVV10": [-41.7, -31.2, -23.9], "optB88-vdW": [-39.9, -29.7, -22.6], "RPBE": [-29.0, -20.8, -15.0], "range": [12.7, 10.4, 8.9], "range_without_RPBE": [1.8, 1.5, 1.3]}}, "in_rev-vdW-DF2": {"bonded": "Mo to 2 Mo and 5 Si; O to 1 Si", "bonds_to_the_slab_Å": {"Mo1–Si(s)": [2.51, 2.56, 2.6, 2.67, 2.85], "Mo1–Mo(s)": [3.2, 3.33], "O3–Si(s)": [1.67]}, "own_bonds_Å": {"Mo1–Cl2": 2.31, "Mo1–O3": 1.96}, "bader_charge_e": -0.93, "bader_charges_e": {"Mo1": 0.92, "Cl2": -0.52, "O3": -1.33}, "work_function_eV": {"clean": 4.58, "with_it": 5.03}, "d_band_centre_of_the_bonded_atoms_when_clean_eV": -0.28, "largest_move_of_a_slab_atom_Å": 0.16, "wavenumbers_cm-1": "63 70 124 173 185 224 353 506 611", "poses_and_their_eV_above_it_on_the_structures_mesh": [["Mo to 2 Mo and 5 Si; O to 1 Si", 0.0], ["Mo to 2 Mo and 5 Si; Cl to 1 Si; O to 1 Si", 0.28], ["Mo to 2 Mo and 5 Si; O to 1 Mo and 1 Si", 0.82]], "structure_Å": "Mo1 0.00 0.00 0.86; Cl2 -0.07 1.40 2.69; O3 0.63 -1.75 1.49; Si(s) -0.06 0.04 -1.74; Mo(s) -0.84 2.49 -1.18; Mo(s) 2.37 -0.72 -1.17; Si(s) -1.66 -1.60 -0.48; Si(s) 1.52 1.60 -0.33; Si(s) -2.28 0.81 0.04; Si(s) 1.03 -2.53 0.07"}, "run_times": ["a search for a fragment's poses with the learned potential PET-MAD (87 atoms): 433 s on 16 vCPUs (AMD EPYC).", "relaxations with a learned potential, and not DFT (87 atoms): 17 s on one shared H100.", "rev-vdW-DF2 relaxation of a slab, 6 runs (84 to 87 atoms): 23 to 227 s each on 16 vCPUs (AMD EPYC).", "rev-vdW-DF2 single point on a slab, with a search for lower electronic states, 3 runs (84 to 87 atoms): 16 to 226 s each on 16 vCPUs (AMD EPYC).", "r²SCAN+rVV10 single point on a slab, with a search for lower electronic states, 2 runs (84 to 87 atoms): 92 to 114 s each on 16 vCPUs (AMD EPYC).", "optB88-vdW single point on a slab, with a search for lower electronic states, 2 runs (84 to 87 atoms): 29 to 39 s each on 16 vCPUs (AMD EPYC).", "RPBE single point on a slab, with a search for lower electronic states, 2 runs (84 to 87 atoms): 38 to 41 s each on 16 vCPUs (AMD EPYC).", "rev-vdW-DF2 force constants of an adsorbate by finite differences in the DFT code (87 atoms): 243 s on 16 vCPUs (AMD EPYC)."]}